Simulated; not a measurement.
{"formula": "MoZnSn4", "space_group": "I4/mcm", "property": "electric field gradients and quadrupole couplings", "method": {"name": "r²SCAN", "program": "dft", "known_error": "In our tests on 74 crystals, none a known magnet or with a U, 83 quadrupole couplings lay typically 10% from the measured ones, but small ones can be far off, and in four salts with nearly degenerate d orbitals Fe's Mössbauer splittings were mostly 1.6 to 3 times too large."}, "notes": ["The gradients are for atoms at rest. Vzz is the tensor's principal value of largest size. A coupling is the size of eQVzz/h, for the isotope's tabulated quadrupole moment Q (Stone, IAEA, INDC(NDS)-0833, 2021).", "Spin–orbit coupling is left out, which can move the gradients at and beside Sn. In our tests it moved some heavy elements' by next to nothing, and Bi's in Bi₂Se₃ by over half.", "The gradients are those of the magnetic state, whose order, uneven filling of the orbitals or slight distortion can give a site a gradient or an asymmetry that the structure's symmetry forbids. Where it makes a site's atoms differ, the largest is given. An NQR line leaves out the hyperfine field of that order, which would split it.", "The remaining notes are on the crystal's structure and ground state.", "r²SCAN puts grey tin, the reference for Sn, about 0.1 eV per atom too far below white tin, the metal (against the real difference in Mehl et al., arXiv:2010.07168). So a metal's formation energy can be about 0.1 eV too high for each Sn atom, as our fit to measured intermetallics also finds, with a wide scatter. That changes its energy above the hull only where elemental Sn is a competing phase."], "caution": "Some of these results are doubtful; see the notes after them.", "values": {"sites": {"Mo": {"Vzz_1e21_V_per_m2": 1.77, "asymmetry": 0.0, "isotope": "95Mo", "quadrupole_coupling_size_MHz": 0.943, "highest_NQR_line_MHz": 0.283}, "Zn": {"Vzz_1e21_V_per_m2": -9.25, "asymmetry": 0.0, "Vzz_axis": "along c (towards a neighbouring Mo)", "isotope": "67Zn", "quadrupole_coupling_size_MHz": 27.3, "highest_NQR_line_MHz": 8.18}, "Sn": {"Vzz_1e21_V_per_m2": -18.1, "asymmetry": 0.8}}}, "structure": {"cell": {"a": 7.035, "c": 10.738}, "sites": [["Mo", "4a", 0, 0, 0.25], ["Zn", "4c", 0, 0, 0], ["Sn", "16l", 0.1552, 0.6552, 0.1423]], "relaxed_in": "r²SCAN", "starting_structure": "a calculated one from the Alexandria database"}, "ground_state": {"method": "r²SCAN", "program": "dft", "energy_above_hull_meV_per_atom": 101, "magnetic_order": "ferromagnetic", "kind_of_order_is_decided_in_this_method": false}, "notes_on_the_results": {"notes": ["At Mo and Sn, a coarser mesh of k-points may change the gradient by up to a quarter, or by 0.04 × 10²¹ V/m² where it is small.", "Where the asymmetry is near 1, Vzz's sign and axis say little.", "The remaining notes are on the crystal's structure and ground state.", "The magnetic order is undecided, since the lowest states are too close to rank with confidence. DFT often gives a metal weak moments that the real one lacks, so this one's may not be real."]}, "run_times": {"this_property": ["r²SCAN single point with electric field gradients, 2 runs (12 atoms, spin-polarised): 44 s (9×9×9 k-mesh) and 51 s (7×7×7 k-mesh) on 16 vCPUs."]}}